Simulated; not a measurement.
{"formula": "La2CuSi", "space_group": "P2_1/m", "property": "Bader charges", "method": {"name": "r²SCAN, with Bader's analysis of the density", "program": "our DFT code", "known_error": "In our tests on over 100 crystals, our DFT code's and VASP's mean charges of an element differed by 0.01 e in the median, and by about 0.3 e at most, in perchlorates, where our DFT code's match a calculation with all the electrons."}, "notes": ["Sites are numbered by element in the order of the structure's list, and are given only where an element's atoms differ by 0.05 e or more.", "A Bader charge is not an oxidation state: in a salt it's usually smaller, and in an alloy it also counts how the atoms share the space.", "Our own script averages the atoms' charges, and gives any maximum of the density on a bond between two like atoms of a non-metal or metalloid to those atoms."], "caution": "Some of these results are doubtful; see the notes after them.", "values": {"mean_charges_e": null}, "structure": {"cell": {"a": 6.163, "b": 4.201, "c": 8.541, "beta": 110.83}, "sites": [["La", "2e", 0.1979, 0.25, 0.4081], ["La", "2e", 0.7235, 0.25, 0.9472], ["Cu", "2e", 0.1964, 0.25, 0.7659], ["Si", "2e", 0.6399, 0.25, 0.2929]], "relaxed_in": "r²SCAN", "starting_structure": "a calculated one from the Alexandria database"}, "ground_state": {"method": "r²SCAN", "program": "our DFT code", "energy_above_hull_meV_per_atom": 42, "magnetic_order": "ferromagnetic", "kind_of_order_is_decided_in_this_method": false}, "notes_on_the_results": {"notes": ["A run for this analysis departs from the ground state's: a moment differs by 0.27 μB. So one of the two isn't converged, or they are in different states. For that reason its figures, which follow, don't count as the crystal's values.", "Bader charges, in e, as each element's mean: La +1.20, Cu −1.00 and Si −1.40.", "Where an element's atoms differ, their charges by site are: La1 +1.28 and La2 +1.12.", "The atoms' regions have mean volumes, in Å³, of: La 26.4, Cu 22.3 and Si 28.2.", "The remaining notes are on the crystal's structure and ground state.", "The magnetic order is undecided, since a rougher run with opposed spins, which are slight within the atomic spheres, ended near or below parallel spins and wasn't followed up. DFT often gives a metal weak moments that the real one lacks, so this one's may not be real."]}, "run_times": {"this_property": ["Our DFT code, r²SCAN single point with Bader charges, 2 runs (8 atoms, 420 k-points, spin-polarised): 95 s to 1.8 min each on 16 vCPUs (Intel Xeon)."]}}